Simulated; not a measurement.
{"formula": "MoS2", "space_group": "P6_3/mmc", "property": "doping limits", "method": {"name": "r²SCAN+rVV10 supercells of the charged native defects, at one k-point, corrected for their size, and set against HSE06's band edges", "program": "VASP 6.6.1, with our DFT code for the band edges and the permittivity, and pydefect 0.10.1 for the correction", "known_error": "Where two crystals' limits differed by 0.75 eV or more, the one with the lower value had reached the higher measured carrier density in 26 of 26 p-type pairs, mostly against three oxides, and 36 of 47 n-type ones, and in wide gaps the limits can be too hopeful by 0.7 eV or more."}, "notes": ["The limits are from vacancies of Mo and S; interstitial Mo and S; the antisites S on Mo and Mo on S. Net charges are in brackets, with any spin. With its electrons paired, each is taken at its usual charges, or, if it has none, at growing charges of both signs, up to one that is too great for it, and beyond 4 only as far as its ions' full charges lead. Unpaired electrons are tried where one of those states has a level for them. A listed state needn't be the defect's stable one anywhere in the gap, and at a high charge may include carriers that the host traps beside it. The supercell has 54 atoms, and its images lie 9.5 Å apart. There, at one mean-value k-point, away from Γ, VASP relaxed 35 defect structures with PBEsol, and then, with r²SCAN+rVV10, each defect's best at each charge that it held. A relaxation stops, often at its first step in the second functional, once it is predicted to gain under 4 meV more in the first or 8 meV in the second, and that gain is counted. One that runs out of steps may have up to 50 meV left. The size correction (after Kumagai and Oba) uses a static permittivity of 4.2 to 13.5 by axis.", "A limit is the Fermi level at which the first of these native defects costs nothing, and says nothing of whether a dopant dissolves or is shallow.", "The remaining notes are on the crystal's structure and ground state.", "A crystal with this formula and space group has been made, but this one began from another, predicted structure, and needn't have the same arrangement of atoms.", "The gap in r²SCAN+rVV10 is typically 20 to 30% too narrow, by our tests."], "caution": "Some of these results are doubtful; see the notes after them.", "values": {"host_band_gap_eV": 1.75, "p_type_limit_above_valence_band_eV": null, "n_type_limit_below_conduction_band_eV": -0.94, "growth_for_these_limits": "the best for each doping"}, "structure": {"cell": {"a": 3.171, "c": 13.567}, "sites": [["Mo", "2c", "1/3", "2/3", 0.25], ["S", "4e", 0, 0, 0.1353]], "relaxed_in": "r²SCAN+rVV10", "starting_structure": "a calculated one from the Alexandria database"}, "ground_state": {"method": "r²SCAN+rVV10", "program": "our DFT code", "energy_above_hull_meV_per_atom": 24, "magnetic_order": "none"}, "notes_on_the_results": {"notes": ["The perfect crystal gains by a distortion that a defect or a carrier set off in another calculation, so it is probably unstable at 0 K, and these numbers are for the undistorted form.", "Aligned by the mean electrostatic potential, HSE06's valence-band top lies 0.28 eV below r²SCAN+rVV10's, and its conduction-band bottom 0.12 eV above r²SCAN+rVV10's, whose gap is 1.34 eV with the supercell's settings. The chemical potentials are bounded by the crystal's competing phases, calculated in our DFT code with r²SCAN+rVV10 at 0 K. Any lower form of its own formula is ignored.", "p-type limit: not settled, since the whole cell rearranged around interstitial Mo (4+) and Mo on S (2+), which might pin first. The structures that did settle put it at −8.05 eV or more, counted from the valence-band top into the gap. Only with the Fermi level at that value would S on Mo (+, spin 1/2) cost nothing. This is with chemical potentials, counted from the elements at 0 K, of 0.00 eV for Mo and −1.45 eV for S, in equilibrium with elemental Mo.", "In that growth, with the Fermi level at the valence-band top, the formation energy is 8.05 eV for S on Mo (+, spin 1/2). S on Mo (+, spin 1/2) has 4 S at 2.29 Å and 2 Mo at 2.59 Å, where Mo had 6 S at 2.40 Å (of which 2 S are now 3.04 Å away), and lies 0.7 Å off the site.", "n-type limit: −0.94 eV, counted from the conduction-band bottom into the gap, and so inside the band. Only with the Fermi level there would the S vacancy (2−) and the Mo vacancy (4−) cost nothing. This is in the growth that favours n-type doping most, with chemical potentials, counted from the elements at 0 K, of −1.31 eV for Mo and −0.80 eV for S.", "In that growth, with the Fermi level at the conduction-band bottom, the formation energies, in the order in which the acceptors would pin it, are 1.88 eV for the S vacancy (2−), 3.75 eV for the Mo vacancy (4−), 2.56 eV for interstitial S (2−), 4.32 eV for the Mo vacancy (3−, spin 1/2), 1.91 eV for the S vacancy (−, spin 1/2), 4.64 eV for the Mo vacancy (2−, spin 1), 5.15 eV for S on Mo (2−), 5.06 eV for the Mo vacancy (−, spin 3/2) and 5.30 eV for S on Mo (−, spin 1/2). For interstitial S (−) and Mo on S (2−) there is only a rough estimate from PBEsol, by which each would pin the Fermi level later. Around the S vacancy (2−), its 3 nearest Mo (at first 2.40 Å away) move by under 0.05 Å on average.", "The S vacancy (2+), the S vacancy (+), S on Mo (2+) and Mo on S (4+) are left out, since each doesn't hold that charge here, and takes electrons from the valence band or from distant atoms. Interstitial S (3−), S on Mo (4−), S on Mo (3−) and Mo on S (4−) are left out, since each doesn't hold that charge here, and gives electrons to the conduction band or to distant atoms. Whether a defect holds a charge was tested only in PBEsol or r²SCAN, so a state that is left out might be held with the Fermi level between r²SCAN's band edge and HSE06's. The n-type limit lies beyond r²SCAN's own band edge, so such a state could pin the Fermi level sooner. A hole or an electron in a wide orbital that is made of a band's own states is taken to move with that band's edge from r²SCAN to HSE06. The formation energies above include that change, which is 0.28 eV for S on Mo (+, spin 1/2). Far inside a band, a charge state that wasn't calculated can form first. So may one that the defect doesn't hold at the band's edge. Such a limit can therefore be too hopeful, by up to about 1 eV.", "The remaining notes are on the crystal's structure and ground state.", "The crystal lies 24 meV per atom above another structure of this formula, a measured one (COD 1531960) in space group P6_3/mmc too but with its atoms arranged differently."]}, "run_times": {"this_property": ["Our DFT code, r²SCAN single point, 2 runs (6 atoms): 5 s (98 k-points) and 6 s (432 k-points) on 4 vCPUs (AMD EPYC).", "Our DFT code, r²SCAN single point with band energies, 4 runs (6 atoms): from 4 s (98 k-points, bands at 16 k-points) to 6 s (98 k-points, bands at 67 k-points) on 4 vCPUs (AMD EPYC), summing to 20 s.", "Our DFT code, HSE06 single point with band energies (6 atoms, 162 k-points, bands at 1 k-point): 23 s on 16 vCPUs (AMD EPYC).", "Our DFT code, r²SCAN DFPT Γ-point phonons, permittivity and Born charges with their ground state (6 atoms, 162 k-points, further k-points of its own for the field's response): 35 s on 4 vCPUs (AMD EPYC).", "pydefect, finite-size charge corrections, 47 runs: 2 to 3 s each on 4 vCPUs, summing to 1.8 min.", "Its runs, timed or not, include those on the perfect crystal, and any on an element, but not those behind its hull of competing phases."]}}